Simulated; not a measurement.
{"formula": "CaMgSe2", "space_group": "R-3m", "property": "point defect", "of": {"defect": "Br on Se's site"}, "method": {"name": "r²SCAN supercell at one k-point, searched from several starting structures in PBEsol, corrected for its size, and set against HSE06's band edges", "program": "VASP 6.6.1, with our DFT code for the band edges and the permittivity, and pydefect 0.10.1 for the correction"}, "notes": ["Charges from +1 to −1 were calculated, in a supercell of 48 atoms whose images lie 10.7 Å apart. There, at one mean-value k-point, away from Γ, VASP relaxed ten defect structures with PBEsol, and then, with r²SCAN, the best at each charge that the defect held. A relaxation stops, often at its first step in the second functional, once it is predicted to gain under 4 meV more in the first or 8 meV in the second, and that gain is counted. One that runs out of steps may have up to 50 meV left. The size correction (after Kumagai and Oba) uses a static permittivity of 13.6 to 13.7 by axis.", "The remaining notes are on the crystal's structure and ground state.", "The gap in r²SCAN is typically 20 to 30% too narrow, by our tests."], "caution": "Some of these results are doubtful; see the notes after them.", "structure": {"cell": {"a": 4.034, "c": 19.771}, "sites": [["Ca", "3a", 0, 0, 0], ["Mg", "3b", 0, 0, 0.5], ["Se", "6c", 0, 0, 0.2433]], "relaxed_in": "r²SCAN", "starting_structure": "a calculated one from the Alexandria database"}, "values": {"host_band_gap_eV": 3.37, "stable_charges": [1, 0], "transition_levels": [{"charges": "+1/0", "above_valence_band_eV": 3.33, "below_conduction_band_eV": 0.03, "kind": "shallow donor"}], "formation_energy_with_fermi_level_at_valence_band_top_eV": {"+1": -1.89, "0": 1.45}, "formation_energy_with_fermi_level_in_mid_gap_eV": -0.2, "growth_for_these_energies": {"favours_the_defect": "most", "chemical_potentials_from_elements_at_0_K_eV": {"Br": -2.62, "Se": -2.95}, "in_equilibrium_with": ["the phases into which the crystal would decompose, in its place", "elemental Mg", "solid CaSe from the Materials Project", "solid MgSe from the Materials Project", "solid Ca₂SeBr₂ from Alexandria"]}}, "ground_state": {"method": "r²SCAN", "program": "our DFT code", "energy_above_hull_meV_per_atom": 27, "magnetic_order": "none"}, "notes_on_the_results": {"notes": ["Aligned by the mean electrostatic potential, HSE06's valence-band top lies 0.31 eV below r²SCAN's, and its conduction-band bottom 0.15 eV above r²SCAN's, whose gap is 2.90 eV with the supercell's settings. Unless it is said below, a deep level stays put while those edges move, so its depth changes by that edge's shift.", "The level (+1/0) is shallow: no deeper state of its electron was found by a search that began in PBEsol, and a hydrogen-like model with a calculated band mass of 0.44 free-electron masses binds it by roughly 0.032 eV.", "At a charge of +1, it has 3 Ca at 3.00 Å and 3 Mg at 3.02 Å, where Se had 3 Mg at 2.78 Å and 3 Ca at 2.93 Å.", "These energies put the crystal 27 meV per atom above its competing phases of other formulas, which is within the functional's error, so it is taken as level with them, which narrows the chemical potentials' range or fixes them.", "At a charge of −1 the extra electrons spread widely from each of the search's usual starting structures that settled in PBEsol, whose conduction band lies too low. So four distorted starting structures were relaxed again at a k-point where that band lies 0.19 eV higher. None gave a settled structure with those electrons localised in the gap. A DX centre isn't ruled out.", "Br₂ is taken as no richer than at 1000 K and 1 bar, and all else is at 0 K. With the Fermi level less than 1.89 eV above the valence-band top its energy is below zero, so it would form until it had pushed the Fermi level back.", "Only the nearest neighbours are listed, so longer bonds may be left out. HSE06 often makes so wide a gap too narrow, by a few tenths of an eV or, in the widest, by over 2 eV, so levels may lie further from one edge or both than is given, and one just inside the true gap may be missed. The edges' error also passes into the formation energies of charged states, and of those with a shallow or localised carrier."], "on_the_method": {"known_error": "Twenty donors' levels were 0.15 eV from measured ones on average, but the seven deeper than 0.1 eV were 0.4 off and the worst 1.4; formation energies were 0.5 eV off for Schottky and Frenkel pairs, nearly all in halides, and a like calculation of neutral oxygen vacancies was 0.8 eV off."}}, "run_times": {"this_property": ["Our DFT code, r²SCAN single point (4 atoms, 108 k-points): 3 s on 4 vCPUs (Intel Xeon).", "Our DFT code, HSE06 single point (4 atoms, 108 k-points): 6 s on 16 vCPUs (Intel Xeon).", "Our DFT code, r²SCAN single point with band energies (4 atoms, 196 k-points, bands at 4 k-points): 4 s on 4 vCPUs (Intel Xeon).", "Our DFT code, r²SCAN DFPT Γ-point phonons, permittivity and Born charges with their ground state (4 atoms, 108 k-points, further k-points of its own for the field's response): 26 s on 4 vCPUs (AMD EPYC).", "pydefect, finite-size charge corrections, 9 runs: 2 to 3 s each on 4 vCPUs (AMD EPYC), summing to 23 s.", "Its runs, timed or not, include those on the perfect crystal, and any on an element, but not those behind its hull of competing phases."]}}